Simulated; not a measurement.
{"formula": "Cs2GeF6", "space_group": "Fm-3m", "property": "Seebeck coefficient against doping and temperature", "of": {"carriers": "electrons"}, "method": {"name": "Boltzmann equation at a constant relaxation time, on HSE06's bands with spin–orbit coupling, as our own script fitted them to its levels and r²SCAN's", "program": "The DFT code and BoltzTraP2 26.3.1", "known_error": "In our only tests with gaps over 1 eV in r²SCAN, on three oxides and TiCoSb, whose gaps reach 2.2 eV, it fell short of all 14 measured coefficients, typically by a third."}, "notes": ["BoltzTraP2 interpolated the bands from 33 k-points that symmetry leaves distinct, and misses further points near the edges by about 1 meV.", "Each mass is that of one parabolic band with as many electrons and the same conductivity or Seebeck coefficient.", "While one sign of carrier conducts, the coefficient depends on how the relaxation time changes with energy, and not on its length. The second set of values has scattering in proportion to the density of states, which in doped crystals missed measurements by more, nearly always falling short, and sometimes had the wrong sign.", "The highest power factor is sought among the dopings of 10¹⁷ to 10²¹ per cm³ that give the coefficient the carriers' own sign, and leave the Fermi level within 0.5 eV of the gap.", "Doping only moves the Fermi level in the static crystal's bands, which is crude at 10²¹ per cm³. Phonon drag and polarons are left out, and whether the crystal can be so doped or so heated isn't calculated.", "The remaining notes are on the crystal's structure and ground state.", "The gap of a halide in r²SCAN is typically 25 to 35% too narrow, by our tests."], "caution": "Some of these results are doubtful; see the notes after them.", "values": {"net_doping_per_cm3": [1e+18, 1e+19, 1e+20, 1e+21], "seebeck_coefficient_microvolt_per_K": {"300 K": [-419, -227, -76, null], "600 K": [-509, -313, -136, null], "900 K": [-562, -365, -179, null]}, "seebeck_coefficient_with_scattering_by_density_of_states_microvolt_per_K": {"300 K": [-370, -183, -51, null], "600 K": [-461, -266, -98, null], "900 K": [-513, -316, -135, null]}, "conductivity_over_relaxation_time_1e18_per_ohm_m_s": {"300 K": [0.049, 0.49, 4.8, null], "600 K": [0.048, 0.48, 4.7, null], "900 K": [0.047, 0.47, 4.6, null]}, "fermi_level_above_the_conduction_band_bottom_eV": {"300 K": [-0.06, 0.01, 0.13, null], "600 K": [-0.18, -0.05, 0.12, null], "900 K": [-0.31, -0.13, 0.09, null]}, "conductivity_mass_in_electron_masses": {"300 K": [0.57, 0.57, 0.59, null], "600 K": [0.58, 0.59, 0.6, null], "900 K": [0.6, 0.6, 0.61, null]}, "seebeck_mass_in_electron_masses": {"300 K": [0.56, 0.56, 0.57, null], "600 K": [0.56, 0.57, 0.57, null], "900 K": [0.57, 0.57, 0.57, null]}, "highest_power_factor_over_relaxation_time_1e10_W_per_m_K2_s": {"300 K": 3.1, "600 K": 8.6, "900 K": 15}, "doping_at_that_power_factor_per_cm3": {"300 K": 4e+19, "600 K": 1e+20, "900 K": 2e+20}, "seebeck_coefficient_at_that_power_factor_microvolt_per_K": {"300 K": -129, "600 K": -136, "900 K": -136}, "gap_of_these_bands_eV": 8.72}, "structure": {"cell": {"a": 8.977}, "sites": [["Cs", "8c", 0.25, 0.25, 0.25], ["Ge", "4a", 0, 0, 0], ["F", "24e", 0.2013, 0, 0]], "relaxed_in": "r²SCAN", "starting_structure": "a measured one from the Crystallography Open Database"}, "ground_state": {"method": "r²SCAN", "program": "dft", "energy_above_hull_meV_per_atom": 0, "magnetic_order": "none"}, "notes_on_the_results": {"notes": ["The bands are r²SCAN's, corrected by a fit to HSE06's own levels at 33 k-points. Near the edges the fit misses a point that is left out of it by about 2 meV, on average.", "The bands have a gap of 8.72 eV, against a gap of 7.36 eV in r²SCAN with spin–orbit coupling.", "Within 0.3 eV of their bottom, the conduction bands have minima at Γ (one valley).", "A null Seebeck coefficient at one doping is where the Fermi level would lie over 0.5 eV beyond the gap, which wasn't calculated."]}, "run_times": {"this_property": ["r²SCAN+SOC single point with band energies, 4 runs (9 atoms, 4×4×4 k-mesh): from 13 s (bands at 4 k-points) to 20 s (bands at 16 k-points) on 4 vCPUs (AMD EPYC), summing to 61 s.", "r²SCAN+SOC single point with band energies (9 atoms, 4×4×4 k-mesh, bands at 34 k-points): 9 s on 16 vCPUs (AMD EPYC).", "Gaussian-process model of a hybrid's correction to the bands, 3 runs: 1 to 2 s each on 4 vCPUs (AMD EPYC), summing to 5 s.", "HSE06+SOC single point with band energies, 2 runs (9 atoms, 3×3×3 k-mesh, light settings): 27 s (bands at 3 k-points) and 78 s (bands at 26 k-points) on 16 vCPUs (AMD EPYC).", "BoltzTraP2, band interpolation and Boltzmann transport (9 atoms, 15 bands, 33 irreducible k-points): 7 s on 4 vCPUs (AMD EPYC).", "BoltzTraP2, band interpolation and search for valleys (9 atoms, 15 bands, 33 irreducible k-points): 2 s on 4 vCPUs (AMD EPYC).", "Together these used 35 vCPU-minutes."]}}